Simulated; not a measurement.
{"formula": "Cd2P3I", "space_group": "C2/c", "property": "relaxed structure and formation energy", "method": {"name": "r²SCAN", "program": "dft", "known_error": "On compounds other than oxides and halides in our tests, it missed measured formation enthalpies by 0.06 eV per atom and volumes by 1.6% on average. Its competing phases and elements may have used any of our builds. Put on one zero, their energies agreed within 0.13 meV per atom in nine of ten, but about one magnetic run in fifty ended in another state."}, "notes": ["The values with spin–orbit coupling rest on a further run, with no atom moved. All the others leave it out.", "The hull is built from a list of measured and predicted phases of these elements, in the same method. Most of those were relaxed by a learned potential and then loosely by DFT, which in a few left the potential's cell as it was.", "A label such as P1 counts that element's sites, in the structure's order.", "Our list of phases has no other structure of this formula, so none was compared.", "The gap in r²SCAN is typically 20 to 30% too narrow, by our tests."], "structure": {"cell": {"a": 8.32, "b": 9.355, "c": 7.581, "beta": 99.5}, "sites": [["Cd", "8f", 0.2485, 0.1422, 0.221], ["P", "4e", 0, 0.305, 0.25], ["P", "8f", 0.1105, 0.4545, 0.461], ["I", "4e", 0, 0.8788, 0.25]], "relaxed_in": "r²SCAN", "before_relaxation": {"source": "a measured one from the Crystallography Open Database", "space_group": "Cc", "cell": {"a": 8.243, "b": 9.334, "c": 7.516, "beta": 99.8}, "sites": [["Cd", "4a", 0, 0.141, 0], ["Cd", "4a", 0, 0.355, 0.431], ["P", "4a", 0.112, 0.456, 0.739], ["P", "4a", 0.258, 0.29, 0.96], ["P", "4a", 0.353, 0.457, 0.176], ["I", "4a", 0.26, 0.126, 0.44]]}}, "values": {"formation_energy_eV_per_atom": -0.331, "energy_above_hull_meV_per_atom": 4, "cohesive_energy_eV_per_atom": 2.59, "band_gap_eV": 1.41, "gap_is_direct": false, "least_direct_gap_eV": 1.89, "density_g_per_cm3": 5.07, "volume_Å3_per_atom": 24.25, "magnetic_order": "none", "formation_energy_with_spin_orbit_eV_per_atom": -0.326, "band_gap_with_spin_orbit_eV": 1.41, "least_direct_gap_with_spin_orbit_eV": 1.87, "dimensions_of_bonding": 3, "is_polar": false, "nearest_neighbours_Å": {"P–P": 2.19, "Cd–P": 2.61, "Cd–I": 3.03}, "neighbours": {"Cd": "3 P (1 at 2.61, 1 at 2.63 and 1 at 2.66 Å) and 2 I at 3.03 and 3.25 Å [1 more I at 3.82 Å]", "P1": "2 P at 2.21 Å (101° apart) and 2 Cd at 2.61 Å", "P2": "2 P at 2.19 and 2.21 Å (100° apart) and 2 Cd at 2.63 and 2.66 Å", "I": "4 Cd (2 at 3.03 and 2 at 3.25 Å)"}, "shortest_distances_of_other_pairs_Å": {"Cd–Cd": 3.91}, "lowest_mixture_of_other_formulas": [{"formula": "CdP2", "space_group": "P4_12_12", "share_of_atoms": 0.75, "formation_energy_eV_per_atom": -0.203, "structure_is_from": "the Materials Project"}, {"formula": "CdI2", "space_group": "P6_3mc", "share_of_atoms": 0.25, "formation_energy_eV_per_atom": -0.728, "structure_is_from": "the Materials Project"}], "energy_above_that_mixture_meV_per_atom": 4}, "measured": ["Measured at an unlisted temperature, in space group Cc: a = 8.243 Å, b = 9.334 Å, c = 7.516 Å and β = 99.80° (Rebbah et al., Materials Research Bulletin, 1981; COD 1001295). The relaxed volume is 2.1% larger. The relaxed crystal is more symmetric than the measured one: its cell's shape differs by strains of up to 0.5%, and its atoms are displaced by up to 0.20 Å.", "Measured: band gap 1.74 eV (powder).", "Measured on Cd2P3I (Cc): band gap 1.83 eV.", "Measured on Cd2P3I (Cc): volume 23.74 Å³/atom (diffraction)."], "notes_on_the_results": {"notes": ["DFT reaches this structure both by itself and after a learned potential has taken the relaxation's first steps. No distortion of lower symmetry was looked for, except any that an order of spins or orbitals brings, so the crystal may be unstable against one.", "The crystal's relaxation began in space group Cc with 12 atoms in the primitive cell, and ended within 0.03 Å of the higher symmetry of space group C2/c.", "Through its 3 P and 2 I, Cd shares an edge with 1 Cd, and corners with 7 Cd (Cd–I/P–Cd 86 to 172°).", "The formation energy is relative to hcp Cd, black P (measured enthalpies usually start from red P or else from white P, which lies higher) and solid I₂.", "The relaxed crystal is itself among the listed phases, one from the Materials Project, and the Materials Project or the COD lists a sample in its space group.", "No moments survive from a start with parallel spins.", "The band gap is indirect, from a point near k = (0.74, 0, −0.22) to a point near k = (0, 0.5, 0). The least direct gap lies at a point near k = (0, 0.44, 0). Here k is in the reciprocal axes of the conventional cell."]}, "run_times": {"relaxation_and_ground_state": ["r²SCAN single point, 3 runs (12 atoms): from 11 s (24 k-points) to 21 s (32 k-points, spin-polarised) on 4 vCPUs (AMD EPYC), summing to 53 s.", "r²SCAN relaxation, 3 runs (12 atoms): from 17 s (24 k-points, 5 steps) to 27 s (32 k-points, 6 steps) on 4 vCPUs (AMD EPYC), summing to 67 s.", "r²SCAN relaxation (12 atoms, 147 k-points, 2 steps): 11 s on 16 vCPUs (AMD EPYC).", "r²SCAN single point with band energies, 3 runs (12 atoms, 32 k-points): from 11 s (bands at 65 k-points) to 17 s (bands at 84 k-points) on 16 vCPUs (AMD EPYC), summing to 42 s.", "r²SCAN single point with band energies (12 atoms, 32 k-points, bands at 15 k-points): 14 s on 4 vCPUs (AMD EPYC).", "r²SCAN+SOC single point with band energies (12 atoms, 24 k-points, bands at 13 k-points): 14 s on 16 vCPUs (AMD EPYC).", "Together these used 27 vCPU-minutes."]}}